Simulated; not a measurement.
{"formula": "Ni2Zn3Ge", "space_group": "Fd-3m", "property": "orbital make-up of the electronic states", "method": {"name": "r²SCAN, with Löwdin's projections of the states", "program": "our DFT code", "known_error": "In our tests on 61 crystals, our DFT code and VASP agreed within 0.05 eV on a centre and 1 point on a share nine times in ten, but another choice of orbitals often changes a share by 10 to 60% of itself, and typically moves a centre by 0.1 eV, or by 0.3 for an early metal's d and 0.7 for a metal's p."}, "notes": ["Our DFT code projects the states on free atoms' orbitals, made orthogonal by Löwdin's method, and our own script averages over energy, so counts and shares are approximate.", "A shell's centre is the mean energy of the middle 80% of its filled states, over all its element's atoms, and its marks are the means around their 10% and 90% points. Its count includes its share of the bonds, so a formally empty shell has one too.", "In our tests against measurement (in arXiv:1505.05245 and arXiv:2007.11150), r²SCAN put the d states of Zn and Cd 1.6 to 3.2 eV too high.", "Energies are from the Fermi level, and states are counted down to −12 eV, or −17 for Zn 3d, Ge 4s and Ge 4p. A shell may have gaps between its marks, so its centre is a mean and needn't be a level. Weight in a distant band can pull a mark far out, and the centre too.", "Densities of states are of both spins, and are converged to about 5%, except beside narrow peaks and in dips. Those at the Fermi level are averaged over about 0.1 eV, so beside a steep edge they take in its tail.", "The rest of the states lies in shells that aren't named, such as most elements' outer s, or in no orbital, as between the atoms. Most metals' empty p shells aren't projected on, so their neighbours' counts and shares take in part of that weight."], "values": {"filled_shells": {"Ni 3d": {"electrons_per_atom": 9.0, "centre_eV": -2.28, "lower_mark_eV": -4.0, "upper_mark_eV": -1.1}, "Zn 3d": {"electrons_per_atom": 10.0, "centre_eV": -7.66, "lower_mark_eV": -8.1, "upper_mark_eV": -7.1}, "Ge 4s": {"electrons_per_atom": 1.6, "centre_eV": -9.83, "lower_mark_eV": -12.0, "upper_mark_eV": -3.6}, "Ge 4p": {"electrons_per_atom": 3.5, "centre_eV": -4.74, "lower_mark_eV": -8.1, "upper_mark_eV": -1.1}}, "states_at_the_fermi_level_per_eV_per_atom": 0.32, "mean_states_per_eV_per_atom_in_ranges_from_the_fermi_level": {"−1.5 to 0 eV": 0.45, "−0.3 to 0 eV": 0.36, "0 to 0.3 eV": 0.3, "0 to 1.5 eV": 0.25}, "shares_at_the_fermi_level_percent": {"Ni 3d": 42, "Ge 4p": 23, "Ge 4s": 2, "Zn 3d": 1, "the rest": 31}, "states_at_the_fermi_level_per_eV_per_atom_of_its_element": {"Ni 3d": 0.4, "Zn 3d": 0.008, "Ge 4s": 0.034, "Ge 4p": 0.45}}, "structure": {"origin_choice": 2, "cell": {"a": 10.756}, "sites": [["Ni", "32e", 0.2136, 0.2136, 0.2136], ["Zn", "48f", 0.441, 0.125, 0.125], ["Ge", "16c", 0, 0, 0]], "relaxed_in": "r²SCAN", "starting_structure": "a calculated one from the Materials Project"}, "ground_state": {"method": "r²SCAN", "program": "our DFT code", "energy_above_hull_meV_per_atom": 13, "magnetic_order": "none"}, "notes_on_the_results": {"notes": ["Within 1.5 eV of the Fermi level the density of states, per eV and atom and averaged over about 0.1 eV, is highest (0.76) at the lower end of that range. Within 1.5 eV of the Fermi level it is lowest (0.060) at +0.70 eV."]}, "run_times": {"this_property": ["Our DFT code, r²SCAN single point with density of states (24 atoms, 6×6×6 k-mesh, 11×11×11 k-mesh for the density of states): 28 s on 16 vCPUs (AMD EPYC)."]}}